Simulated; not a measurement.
{"subject": "Diffusion of Re along the coincidence interface of Cu(111) with Ti-terminated TiN(111)", "series": ["Solutes and the host's own atoms diffusing along the coincidence interface of Cu(111) with Ti-terminated TiN(111), in which the moving element changes", "Diffusion of Re along interfaces of Cu (fcc), in which the liner or cap changes"], "method": "Plane-wave PAW r²SCAN, at a cutoff of 510 eV, with no spin–orbit coupling, zero-point energy, tunnelling or entropy. The periodic cell has 147 sites and one defect, 8.8 Å from its images. Its size is fixed, as are the atoms at its second interface, 14.7 Å away through the Cu and 9.6 Å on the other side. The perfect crystal's cell has 108 sites, and meshes that are about as dense. A learned potential proposed the defect's forms and the hops between them, some of several atoms at once, from 4.5 Å into the Cu, where heights are negative, to 1.0 Å beyond the interface. The guest wasn't tried on the sites of the TiN or inside that, where it may lie lower. An optimiser of ours then relaxed on r²SCAN's forces the forms that might be lowest, and the forms and saddles of the lowest routes, aiming at 0.03 eV/Å, on 6 k-points and with a Gaussian smearing of 0.25 eV. It passed by those of the host's hops that the potential, corrected by the case's DFT results, put about 0.3 eV or more under their route's top. Hops in which atoms pass from site to site in a ring round the cell were left out. Each relaxed hop was traced from end to end, in steps that move no atom by more than about 1 Å, so a short one may have no points but its ends and its top. No frequencies were calculated. Each energy is a single point on 35 k-points, with a search for lower electronic states, extrapolated from a smearing of 0.15 eV. There the program solves a few k-points and interpolates to the rest, and the search's trials take a coarser mesh. The other methods are such single points on r²SCAN's deciding structures, on 35 k-points, scaled to their own volume of Cu: PBEsol (480 eV, lengths × 0.9964) and RPBE (480 eV, lengths × 1.0269). Lengths, charges and moments are r²SCAN's. A route is a chain of hops that carries Re on without end, at least partly along the named direction, and its migration barrier is its highest point over that defect's lowest form. A guest and its vacancy or extra atom travel together, within about half the cell's width, so routes on which they part are left out. Each activation energy counts from the lowest state in its own cell, so where the interface binds the mover it can have a higher one than the crystal and still carry more. An activation energy adds the cost of forming that defect from the lowest state of Re in the same cell, with the host's atoms taken from or given to the perfect crystal.", "known_errors": "In random cases without a gap, a second search, twice as hard and on another potential, changed the easiest direction's value by 0.03 eV on average (2% of the mean value), and by over 0.1 eV in 4 of 32, and the other direction's by 0.02 eV on average (1% of the mean value), and by over 0.1 eV in 3 of 32. In tests, mostly of metals' grain boundaries, a new search in a cell of about twice the area changed the easiest direction's value by 0.15 eV on average (8% of the mean value), and by over 0.1 eV in 7 of 12, and the other direction's by 0.13 eV on average (6% of the mean value), and by over 0.1 eV in 3 of 11. One ordered boundary or interface at 0 K isn't a real one, which is more disordered and has many routes.", "lab_check": "This sort missed its lab check, of activation energies along wires' interfaces. Differences between liners or caps were off by 0.39 eV, or 128% of their measured size. Real liners and caps are often amorphous, and ours are crystals.", "clean_interface": {"method": "r²SCAN", "surface_cells_of_wire_and_partner": [4, 3], "angle_between_their_shortest_lattice_vectors_deg": 30.0, "wire_strain_percent": 0, "partner_principal_strains_percent": [-2.4, -2.4], "wire_thickness_A": 14.7, "partner_thickness_A": 9.6, "wire_atoms_in_a_full_layer": 12, "wire_atoms_added_at_the_interface": 0, "wires_outer_layers": [{"atoms": 12, "spacing_from_the_partners_first_layer_A": 2.27}], "pairs_across_the_interface": {"Cu-N": {"shortest_A": 3.52}, "Cu-Ti": {"shortest_A": 2.5, "within_3.5_A": {"pairs_per_nm2": 54.2, "mean_A": 2.87}}}, "work_of_separation_J_m2": 3.65, "work_of_parting_one_layer_within_the_wire_J_m2": 3.0, "found_by": "learned potentials' searches over translations and the number of the wire's atoms, with the lowest forms relaxed in r²SCAN. The orientation and termination were chosen, and the interface was kept sharp."}, "doubts": ["Some of these results are doubtful; see the notes after them."], "in_the_perfect_crystal": [{"defect": "Re on a site", "searched": {"PET-MAD": {"starts": 5, "forms": 1}, "r²SCAN": {"forms": 1}}, "forms": [{"form": "A", "Re": {"neighbours_A": {"Cu": [2.56, 2.56, 2.56, 2.56, 2.56, 2.56, 2.56, 2.56, 2.56, 2.56, 2.56, 2.56]}, "next_atom_beyond_those_A": 3.58, "Voronoi_volume_A3": 11.8, "from_the_nearest_Cu_site_A": 0.0, "Bader_charge_e": 0.0, "moment_muB": 0.0}, "over_the_lowest_form_eV": {"r²SCAN": 0.0}}], "lowest_form_over_the_lowest_state_of_Re_here_eV": {"r²SCAN": 0.0, "PBEsol": 0.0, "RPBE": 0.0}}, {"defect": "Re in place of Cu, with one Cu vacancy", "searched": {"PET-MAD": {"starts": 20, "forms": 6, "paths": 9}, "r²SCAN": {"forms": 6, "paths": 1}}, "forms": [{"form": "A", "Re": {"neighbours_A": {"Cu": [2.55, 2.55, 2.55, 2.55, 2.55, 2.55, 2.55, 2.55, 2.56, 2.56, 2.56, 2.56]}, "next_atom_beyond_those_A": 3.58, "Voronoi_volume_A3": 11.8, "from_the_nearest_Cu_site_A": 0.01, "Bader_charge_e": -0.01, "moment_muB": 0.0}, "emptiest_Cu_site_before_it_was_emptied": {"neighbours_A": {"Cu": [2.53, 2.53, 2.53, 2.53, 2.53, 2.53, 2.53, 2.53, 2.53, 2.53, 2.53, 2.53]}, "next_atom_beyond_those_A": 3.58, "Voronoi_volume_A3": 11.4}, "nearest_atom_to_that_site_now_A": 2.49, "Re_to_that_A": 3.57, "over_the_lowest_form_eV": {"r²SCAN": 0.0}}, {"form": "B", "Re": {"neighbours_A": {"Cu": [2.55, 2.55, 2.56, 2.56, 2.56, 2.56, 2.56, 2.56, 2.56, 2.56, 2.56, 2.56]}, "next_atom_beyond_those_A": 3.57, "Voronoi_volume_A3": 11.8, "from_the_nearest_Cu_site_A": 0.01, "Bader_charge_e": -0.0, "moment_muB": 0.0}, "emptiest_Cu_site_before_it_was_emptied": {"neighbours_A": {"Cu": [2.53, 2.53, 2.53, 2.53, 2.53, 2.53, 2.53, 2.53, 2.53, 2.53, 2.53, 2.53]}, "next_atom_beyond_those_A": 3.58, "Voronoi_volume_A3": 11.4}, "nearest_atom_to_that_site_now_A": 2.49, "Re_to_that_A": 5.65, "over_the_lowest_form_eV": {"r²SCAN": 0.07}}, {"form": "C", "Re": {"neighbours_A": {"Cu": [2.52, 2.52, 2.52, 2.52, 2.55, 2.55, 2.58, 2.58, 2.58, 2.58, 2.58]}, "next_atom_beyond_those_A": 3.5, "Voronoi_volume_A3": 12.7, "from_the_nearest_Cu_site_A": 0.07, "Bader_charge_e": 0.03, "moment_muB": 0.0}, "emptiest_Cu_site_before_it_was_emptied": {"neighbours_A": {"Cu": [2.53, 2.53, 2.53, 2.53, 2.53, 2.53, 2.53, 2.53, 2.53, 2.53, 2.53, 2.53]}, "next_atom_beyond_those_A": 3.58, "Voronoi_volume_A3": 11.4}, "nearest_atom_to_that_site_now_A": 2.46, "Re_to_that_A": 2.46, "over_the_lowest_form_eV": {"r²SCAN": 0.14}}], "lowest_form_over_the_lowest_state_of_Re_here_eV": {"r²SCAN": 1.13, "PBEsol": 1.23, "RPBE": 0.98}, "main_hops": [{"hop": 1, "between_forms": ["C", "C"], "atoms_that_move_A": [["Re", 2.4]], "Re_at_the_top": {"neighbours_A": {"Cu": [2.42, 2.42, 2.42, 2.42, 2.71, 2.72, 2.72, 2.72]}, "next_atom_beyond_those_A": 3.28, "Voronoi_volume_A3": 14.8, "Bader_charge_e": 0.11, "moment_muB": 1.22}, "top_over_its_two_ends_eV": {"r²SCAN": [1.23, 1.23]}, "top_over_the_lowest_form_eV": {"r²SCAN": 1.37}}], "lowest_route_in_any_direction": {"hops_in_a_repeat": 5, "repeat_A": 2.53, "highest_hop": 1, "migration_barrier_eV": {"r²SCAN": 1.37, "PBEsol": 1.4, "RPBE": 1.36}}}, {"defect": "Re as an interstitial, or on a site beside an interstitial Cu atom", "not_calculated": "The learned potential put this defect's forms, and any routes that it found, over 1 eV above another's."}], "at_the_interface": [{"defect": "Re on a site", "searched": {"PET-MAD": {"starts": 20, "forms": 4}, "r²SCAN": {"forms": 2}}, "forms": [{"form": "A", "Re": {"height_A": -1.03, "neighbours_A": {"Ti": [2.41, 2.98, 3.0], "Cu": [2.48, 2.58, 2.58, 2.59, 2.6, 2.6, 2.64, 2.65, 2.68]}, "next_atom_beyond_those_A": 3.46, "Voronoi_volume_A3": 12.9, "from_the_nearest_Cu_site_A": 0.12, "Bader_charge_e": -0.61, "moment_muB": -0.0}, "over_the_lowest_form_eV": {"r²SCAN": 0.0}}, {"form": "B", "Re": {"height_A": -0.95, "neighbours_A": {"Cu": [2.49, 2.49, 2.5, 2.67, 2.67, 2.67, 2.71, 2.71, 2.71], "Ti": [2.62, 2.62, 2.63]}, "next_atom_beyond_those_A": 3.67, "Voronoi_volume_A3": 12.6, "from_the_nearest_Cu_site_A": 0.12, "moment_muB": -0.0}, "over_the_lowest_form_eV": {"r²SCAN": 0.08}}], "lowest_form_over_the_lowest_state_of_Re_here_eV": {"r²SCAN": 0.0, "PBEsol": 0.0, "RPBE": 0.0}}, {"defect": "Re in place of Cu, with one Cu vacancy", "searched": {"PET-MAD": {"starts": 96, "forms": 70, "paths": 172}, "r²SCAN": {"forms": 17, "paths": 14, "further_tops_looked_at": 3}}, "forms": [{"form": "A", "Re": {"height_A": -1.0, "neighbours_A": {"Ti": [2.45, 2.77, 3.04], "Cu": [2.53, 2.57, 2.59, 2.6, 2.61, 2.61, 2.66, 2.7, 2.71]}, "next_atom_beyond_those_A": 3.42, "Voronoi_volume_A3": 13.1, "from_the_nearest_Cu_site_A": 0.35, "Bader_charge_e": -0.67, "moment_muB": 0.0}, "emptiest_Cu_site_before_it_was_emptied": {"height_A": -1.16, "neighbours_A": {"Cu": [2.4, 2.49, 2.53, 2.53, 2.54, 2.54, 2.54, 2.59, 2.66], "Ti": [2.5]}, "next_atom_beyond_those_A": 3.12, "Voronoi_volume_A3": 12.5}, "nearest_atom_to_that_site_now_A": 1.91, "Re_to_that_A": 3.9, "over_the_lowest_form_eV": {"r²SCAN": 0.0}}, {"form": "B", "Re": {"height_A": -0.99, "neighbours_A": {"Ti": [2.44, 2.74, 3.04], "Cu": [2.53, 2.59, 2.59, 2.6, 2.61, 2.62, 2.65, 2.66, 2.71]}, "next_atom_beyond_those_A": 3.41, "Voronoi_volume_A3": 13.0, "from_the_nearest_Cu_site_A": 0.37, "Bader_charge_e": -0.68, "moment_muB": 0.0}, "emptiest_Cu_site_before_it_was_emptied": {"height_A": -1.16, "neighbours_A": {"Cu": [2.4, 2.49, 2.53, 2.53, 2.54, 2.54, 2.54, 2.59, 2.66], "Ti": [2.5]}, "next_atom_beyond_those_A": 3.12, "Voronoi_volume_A3": 12.5}, "nearest_atom_to_that_site_now_A": 1.94, "Re_to_that_A": 3.89, "over_the_lowest_form_eV": {"r²SCAN": 0.03}}, {"form": "C", "Re": {"height_A": -0.94, "neighbours_A": {"Cu": [2.5, 2.52, 2.61, 2.62, 2.63, 2.67, 2.68, 2.74], "Ti": [2.55, 2.57, 2.81]}, "next_atom_beyond_those_A": 3.53, "Voronoi_volume_A3": 13.8, "from_the_nearest_Cu_site_A": 0.33, "Bader_charge_e": -0.83, "moment_muB": -0.0}, "emptiest_Cu_site_before_it_was_emptied": {"height_A": -1.16, "neighbours_A": {"Cu": [2.4, 2.49, 2.53, 2.53, 2.54, 2.54, 2.54, 2.59, 2.66], "Ti": [2.5]}, "next_atom_beyond_those_A": 3.12, "Voronoi_volume_A3": 12.5}, "nearest_atom_to_that_site_now_A": 2.1, "Re_to_that_A": 2.1, "over_the_lowest_form_eV": {"r²SCAN": 0.06}}, {"form": "D", "Re": {"height_A": -0.95, "neighbours_A": {"Cu": [2.52, 2.54, 2.55, 2.6, 2.69, 2.72, 2.73, 2.97], "Ti": [2.55, 2.65, 2.74]}, "next_atom_beyond_those_A": 3.22, "Voronoi_volume_A3": 13.8, "from_the_nearest_Cu_site_A": 0.85, "Bader_charge_e": -0.69, "moment_muB": -0.0}, "emptiest_Cu_site_before_it_was_emptied": {"height_A": -1.06, "neighbours_A": {"Cu": [2.4, 2.4, 2.4, 2.6, 2.6, 2.6, 2.66, 2.66, 2.66], "Ti": [2.75, 2.75, 2.75]}, "next_atom_beyond_those_A": 3.63, "Voronoi_volume_A3": 12.3}, "nearest_atom_to_that_site_now_A": 1.43, "Re_to_that_A": 1.62, "host_atoms_well_off_their_sites": 2, "over_the_lowest_form_eV": {"r²SCAN": 0.51}}], "main_hops": [{"hop": 1, "between_forms": ["one that isn't listed", "one that isn't listed"], "atoms_that_move_A": [["Re", 1.86], ["Cu", 1.72], ["Cu", 1.07], ["Cu", 1.01], ["Cu", 0.99]], "Re_at_the_top": {"height_A": -1.03, "neighbours_A": {"Ti": [2.4, 2.89], "Cu": [2.44, 2.54, 2.55, 2.56, 2.57, 2.6, 2.66, 2.67, 2.76]}, "next_atom_beyond_those_A": 3.3, "Voronoi_volume_A3": 12.9, "Bader_charge_e": -0.59, "moment_muB": -0.0}, "top_over_the_lowest_form_eV": {"r²SCAN": 0.8}}, {"hop": 2, "between_forms": ["C", "D"], "atoms_that_move_A": [["Re", 1.3], ["Cu", 1.15], ["Cu", 0.95]], "Re_at_the_top": {"height_A": -0.9, "neighbours_A": {"Cu": [2.46, 2.51, 2.53, 2.77, 2.85, 2.87, 2.89], "Ti": [2.51, 2.59, 2.76]}, "next_atom_beyond_those_A": 3.26, "Voronoi_volume_A3": 14.9, "Bader_charge_e": -0.76, "moment_muB": -0.0}, "top_over_its_two_ends_eV": {"r²SCAN": [0.82, 0.36]}, "top_over_the_lowest_form_eV": {"r²SCAN": 0.87}}], "lowest_route_along_[-101]": {"highest_hop": 2, "migration_barrier_eV": {"r²SCAN": 0.87, "PBEsol": 0.87, "RPBE": 0.78}}, "lowest_route_along_[1-21]": {"highest_hop": 2, "migration_barrier_eV": {"r²SCAN": 0.87, "PBEsol": 0.87, "RPBE": 0.78}}}, {"defect": "Re as an interstitial, or on a site beside an interstitial Cu atom", "searched": {"PET-MAD": {"starts": 118, "forms": 32, "paths": 282}, "r²SCAN": {"forms": 2, "further_tops_looked_at": 3}}, "forms": [{"form": "A", "Re": {"height_A": -1.1, "neighbours_A": {"Ti": [2.45, 3.02], "Cu": [2.52, 2.58, 2.58, 2.62, 2.62, 2.64, 2.65, 2.67, 2.82, 2.95]}, "next_atom_beyond_those_A": 3.21, "Voronoi_volume_A3": 13.5, "from_the_nearest_Cu_site_A": 0.21, "Bader_charge_e": -0.48, "moment_muB": 0.0}, "Cu_atom_farthest_off_a_site": {"height_A": -2.61, "neighbours_A": {"Cu": [2.11, 2.19, 2.23, 2.24, 2.25]}, "next_atom_beyond_those_A": 2.48, "Voronoi_volume_A3": 10.3, "from_the_nearest_Cu_site_A": 1.18}, "Re_to_that_A": 2.95, "host_atoms_well_off_their_sites": 2, "over_the_lowest_form_eV": {"r²SCAN": 0.0}}], "main_hops": [], "lowest_route_along_[-101]": "None was finished.", "lowest_route_along_[1-21]": "None was finished."}], "result": {"in the perfect crystal": {"carried_in_r²SCAN_by": "Re in place of Cu, with one Cu vacancy", "activation_energy_eV": {"r²SCAN": 2.51, "PBEsol": 2.63, "RPBE": 2.33}}, "along [-101]": {"carried_in_r²SCAN_by": "Re in place of Cu, with one Cu vacancy", "activation_energy_eV": {"r²SCAN": 1.77, "PBEsol": 1.86, "RPBE": 1.65}}, "along [1-21]": {"carried_in_r²SCAN_by": "Re in place of Cu, with one Cu vacancy", "activation_energy_eV": {"r²SCAN": 1.77, "PBEsol": 1.86, "RPBE": 1.65}}, "segregation_energy_eV_negative_if_bound": {"r²SCAN": -1.17, "PBEsol": -1.05, "RPBE": -1.05}, "easiest_top_over_the_lowest_state_in_the_perfect_crystal_eV": {"r²SCAN": 0.59, "PBEsol": 0.81, "RPBE": 0.59}, "easiest_direction_less_the_perfect_crystal_eV": {"r²SCAN": -0.74, "PBEsol": -0.77, "RPBE": -0.69}, "agreement": "The methods agree on the sign. In r²SCAN, PBEsol and RPBE the activation energy is lower along the interface. They span 0.08 eV, or 10% of the largest.", "with_the_segregation_energy_counted": {"about": "That difference plus the segregation energy is the change in the activation energy of the flux of Re, while it's dilute and in equilibrium with the perfect crystal. A strongly bound one soon fills its sites, and then gains less.", "easiest_direction_less_the_perfect_crystal_eV": {"r²SCAN": -1.91, "PBEsol": -1.82, "RPBE": -1.74}, "agreement": "The methods agree on the sign. In r²SCAN, PBEsol and RPBE that flux has a lower activation energy along the interface. They span 0.17 eV, or 9% of the largest."}, "log10_rates": {"about": "The common logarithm of (kT/h) exp(−E/kT), per second, with that activation energy as E. The prefactor is assumed, and entropies and correlation are left out, so it may be off by a few powers of ten.", "at_100_C": {"easiest direction": {"r²SCAN": -11.0, "PBEsol": -12.2, "RPBE": -9.4, "spread": 2.8}, "perfect crystal": {"r²SCAN": -21.0, "PBEsol": -22.6, "RPBE": -18.6, "spread": 4.0}}, "at_400_C": {"easiest direction": {"r²SCAN": -0.1, "PBEsol": -0.8, "RPBE": 0.8, "spread": 1.6}, "perfect crystal": {"r²SCAN": -5.6, "PBEsol": -6.5, "RPBE": -4.3, "spread": 2.2}}}}, "structures": {"of": "Re in place of Cu, with one Cu vacancy, at the interface, relaxed in r²SCAN", "cell_A": [[7.5849, 4.3791, 0.0], [-7.5849, 4.3791, 0.0], [0.0, 0.0, 24.2582]], "interface_at_z_A": 12.13, "symbols": "N N N Ti Ti Ti N N N Ti Ti Ti N N N Ti Ti Ti Cu Cu Cu Cu Cu Cu Cu Cu Cu Cu Cu Cu Ti Ti Ti N N N Ti Ti Ti N N N Ti Ti Ti Ti Ti Ti N N N Ti Ti Ti N N N Ti Ti Ti Ti Ti Ti N N N Ti Ti Ti N N N Ti Ti Ti Cu Cu Cu Cu Cu Cu Cu Cu Cu Cu Cu Cu Cu Cu Cu Cu Cu Cu Cu Cu Cu Cu Cu Cu Cu Cu Cu Cu Cu Cu Cu Cu Cu Cu Cu Cu Cu Cu Cu Cu Cu Cu Cu Cu Cu Cu Cu Cu Cu Cu Cu Cu Cu Cu Cu Cu Cu Cu Cu Cu Cu Cu Cu Cu Cu Cu Cu Cu Cu Cu Re", "lowest_form_A": [[-1.7, 2.94, 19.38], [0.83, 1.48, 19.42], [3.36, 0.02, 19.42], [2.54, 1.51, 20.56], [-2.52, 4.37, 20.56], [-0.04, 2.94, 20.56], [-4.22, 7.32, 19.38], [-1.7, 5.86, 19.42], [0.83, 4.4, 19.42], [0.01, 5.89, 20.56], [-5.05, 8.75, 20.56], [-2.57, 7.32, 20.56], [0.83, 7.32, 19.38], [3.36, 5.86, 19.42], [5.89, 4.4, 19.42], [5.06, 5.89, 20.56], [0.01, 8.75, 20.56], [2.49, 7.32, 20.56], [0.97, 2.94, 22.84], [2.03, 0.63, 22.84], [4.56, 0.86, 22.84], [-1.7, 2.94, 22.77], [-1.56, 7.32, 22.84], [-0.5, 5.01, 22.84], [2.03, 5.24, 22.84], [-4.22, 7.32, 22.77], [3.5, 7.32, 22.84], [4.56, 5.01, 22.84], [7.08, 5.24, 22.84], [0.83, 7.32, 22.77], [2.51, 1.53, 13.24], [-2.55, 4.35, 13.26], [-0.03, 2.91, 13.27], [-0.88, 1.44, 14.4], [1.68, 0.02, 14.4], [1.66, 2.92, 14.49], [3.35, 0.01, 15.63], [-1.71, 2.91, 15.62], [0.82, 1.45, 15.65], [-0.02, 0.01, 16.91], [-0.02, 2.93, 16.91], [2.51, 1.47, 16.91], [1.67, 2.93, 18.18], [-0.85, 1.47, 18.18], [1.68, 0.02, 18.19], [0.01, 5.85, 13.25], [-5.12, 8.71, 13.26], [-2.56, 7.28, 13.28], [-3.39, 5.83, 14.43], [-0.86, 4.4, 14.42], [-0.86, 7.3, 14.41], [0.82, 4.39, 15.66], [-4.22, 7.3, 15.66], [-1.7, 5.84, 15.64], [-2.54, 4.38, 16.91], [-2.54, 7.31, 16.92], [-0.01, 5.85, 16.92], [-0.86, 7.31, 18.18], [-3.38, 5.85, 18.18], [-0.85, 4.4, 18.19], [5.03, 5.83, 13.11], [-0.01, 8.74, 13.26], [2.5, 7.3, 13.27], [1.67, 5.84, 14.42], [4.2, 4.38, 14.39], [4.2, 7.28, 14.4], [5.88, 4.38, 15.62], [0.83, 7.31, 15.64], [3.36, 5.84, 15.61], [2.52, 4.39, 16.91], [2.52, 7.31, 16.91], [5.04, 5.85, 16.9], [4.2, 7.31, 18.18], [1.68, 5.85, 18.18], [4.21, 4.4, 18.18], [2.15, 2.24, 0.66], [3.39, 0.07, 0.67], [0.83, 0.07, 0.66], [-0.4, 2.29, 0.66], [3.42, 1.58, 2.73], [2.15, 3.76, 2.73], [-0.38, 3.77, 2.73], [0.89, 1.58, 2.72], [-0.35, 0.89, 4.8], [-1.62, 3.08, 4.8], [0.91, 3.08, 4.79], [2.18, 0.9, 4.79], [0.95, 0.2, 6.85], [-0.33, 2.39, 6.86], [2.19, 2.4, 6.86], [3.47, 0.22, 6.88], [-0.3, 3.86, 8.9], [0.95, 1.69, 8.91], [3.46, 1.73, 8.94], [2.26, 3.92, 8.94], [2.16, 0.85, 10.9], [-0.36, 1.08, 11.01], [-1.55, 3.2, 11.07], [-0.38, 6.62, 0.66], [0.86, 4.45, 0.66], [-1.7, 4.45, 0.66], [-2.92, 6.67, 0.66], [0.89, 5.96, 2.73], [-0.38, 8.14, 2.73], [-2.91, 8.15, 2.74], [-1.64, 5.96, 2.72], [-2.88, 5.28, 4.79], [-4.15, 7.46, 4.8], [-1.61, 7.46, 4.81], [-0.35, 5.27, 4.79], [-1.59, 4.6, 6.86], [-2.86, 6.78, 6.87], [-0.32, 6.77, 6.87], [0.94, 4.58, 6.86], [-2.81, 8.3, 8.97], [-1.6, 6.12, 8.91], [0.96, 6.06, 8.93], [-0.28, 8.28, 8.94], [-1.47, 7.65, 11.04], [-0.4, 5.33, 10.89], [-2.89, 5.54, 11.04], [-3.96, 7.74, 11.08], [4.68, 6.62, 0.66], [5.92, 4.45, 0.66], [3.36, 4.45, 0.67], [2.13, 6.67, 0.65], [5.95, 5.96, 2.74], [4.68, 8.14, 2.74], [2.15, 8.15, 2.73], [3.42, 5.96, 2.73], [2.18, 5.27, 4.8], [0.91, 7.46, 4.79], [3.44, 7.46, 4.81], [4.7, 5.27, 4.81], [3.48, 4.59, 6.88], [2.21, 6.76, 6.86], [4.73, 6.78, 6.88], [6.0, 4.59, 6.88], [2.24, 8.21, 8.9], [3.52, 6.09, 8.96], [6.0, 6.09, 8.95], [4.77, 8.31, 8.95], [3.63, 7.61, 11.03], [2.32, 5.52, 11.04], [0.96, 7.5, 11.06], [1.11, 3.22, 11.13]], "top_of_the_easiest_route_A": [[-1.7, 2.94, 19.38], [0.83, 1.48, 19.42], [3.36, 0.02, 19.42], [2.54, 1.51, 20.56], [-2.52, 4.37, 20.56], [-0.04, 2.94, 20.56], [-4.22, 7.32, 19.38], [-1.7, 5.86, 19.42], [0.83, 4.4, 19.42], [0.01, 5.89, 20.56], [-5.05, 8.75, 20.56], [-2.57, 7.32, 20.56], [0.83, 7.32, 19.38], [3.36, 5.86, 19.42], [5.89, 4.4, 19.42], [5.06, 5.89, 20.56], [0.01, 8.75, 20.56], [2.49, 7.32, 20.56], [0.97, 2.94, 22.84], [2.03, 0.63, 22.84], [4.56, 0.86, 22.84], [-1.7, 2.94, 22.77], [-1.56, 7.32, 22.84], [-0.5, 5.01, 22.84], [2.03, 5.24, 22.84], [-4.22, 7.32, 22.77], [3.5, 7.32, 22.84], [4.56, 5.01, 22.84], [7.08, 5.24, 22.84], [0.83, 7.32, 22.77], [2.52, 1.51, 13.26], [-2.5, 4.36, 13.25], [-0.04, 2.95, 13.29], [-0.85, 1.49, 14.49], [1.66, 0.04, 14.39], [1.68, 2.95, 14.44], [3.37, 0.03, 15.63], [-1.7, 2.97, 15.66], [0.85, 1.48, 15.64], [-0.01, 0.02, 16.91], [-0.01, 2.95, 16.92], [2.52, 1.48, 16.91], [1.67, 2.94, 18.19], [-0.85, 1.48, 18.18], [1.68, 0.02, 18.18], [-0.0, 5.9, 13.25], [-5.04, 8.76, 13.27], [-2.55, 7.34, 13.26], [-3.37, 5.86, 14.39], [-0.85, 4.43, 14.44], [-0.85, 7.34, 14.39], [0.84, 4.42, 15.64], [-4.22, 7.32, 15.65], [-1.7, 5.87, 15.63], [-2.54, 4.41, 16.91], [-2.53, 7.32, 16.92], [-0.01, 5.87, 16.9], [-0.85, 7.32, 18.18], [-3.38, 5.86, 18.18], [-0.85, 4.41, 18.19], [5.07, 5.9, 13.27], [-0.04, 8.85, 13.12], [2.49, 7.35, 13.24], [1.68, 5.87, 14.4], [4.21, 4.41, 14.43], [4.19, 7.34, 14.42], [5.89, 4.39, 15.64], [0.83, 7.34, 15.61], [3.36, 5.87, 15.63], [2.52, 4.41, 16.91], [2.52, 7.33, 16.9], [5.05, 5.86, 16.91], [4.2, 7.32, 18.19], [1.68, 5.86, 18.18], [4.21, 4.41, 18.18], [2.12, 2.15, 0.66], [3.37, -0.02, 0.66], [0.81, -0.03, 0.66], [-0.41, 2.2, 0.66], [3.38, 1.41, 2.73], [2.1, 3.59, 2.73], [-0.42, 3.6, 2.73], [0.85, 1.41, 2.73], [-0.4, 0.64, 4.8], [-1.67, 2.83, 4.79], [0.85, 2.84, 4.8], [2.12, 0.65, 4.81], [0.87, -0.1, 6.92], [-0.4, 2.07, 6.87], [2.11, 2.09, 6.87], [3.39, -0.13, 6.87], [-0.38, 3.46, 8.94], [0.83, 1.34, 9.02], [3.33, 1.32, 8.89], [2.18, 3.56, 8.91], [1.23, 2.97, 11.04], [2.0, 0.51, 11.02], [-0.4, 6.53, 0.66], [0.84, 4.36, 0.67], [-1.72, 4.35, 0.66], [-2.94, 6.58, 0.66], [0.85, 5.79, 2.74], [-0.42, 7.97, 2.74], [-2.95, 7.98, 2.72], [-1.68, 5.78, 2.72], [-2.94, 5.02, 4.79], [-4.21, 7.21, 4.79], [-1.68, 7.21, 4.79], [-0.41, 5.03, 4.8], [-1.66, 4.26, 6.84], [-2.94, 6.44, 6.84], [-0.41, 6.47, 6.88], [0.86, 4.28, 6.87], [-2.9, 7.82, 8.9], [-1.66, 5.66, 8.91], [0.81, 5.71, 8.97], [-0.38, 7.92, 8.99], [-1.51, 6.98, 11.0], [-0.61, 4.61, 11.07], [-3.07, 4.99, 10.91], [-4.09, 7.09, 11.05], [4.66, 6.53, 0.66], [5.9, 4.36, 0.66], [3.34, 4.35, 0.66], [2.11, 6.58, 0.66], [5.91, 5.79, 2.73], [4.63, 7.97, 2.73], [2.11, 7.98, 2.74], [3.38, 5.79, 2.72], [2.12, 5.03, 4.79], [0.85, 7.22, 4.82], [3.38, 7.21, 4.8], [4.65, 5.02, 4.78], [3.4, 4.26, 6.84], [2.12, 6.45, 6.88], [4.65, 6.45, 6.83], [5.92, 4.24, 6.84], [2.16, 7.85, 8.99], [3.41, 5.7, 8.91], [5.87, 5.65, 8.88], [4.71, 7.88, 8.9], [3.88, 7.05, 11.06], [4.63, 4.72, 10.99], [2.14, 5.23, 10.98], [0.85, 7.2, 11.07], [-0.96, 1.86, 11.22]]}, "notes_on_the_results": {"doubts": ["For Re as an interstitial, or on a site beside an interstitial Cu atom, at the interface: in this narrow cell its displaced atoms can form a row that closes on its own image, which is no lone defect. Such forms were set aside, with the hops whose proposed paths pass them, though one such form lies 2.02 eV lower in r²SCAN, at the relaxations' settings. ", "For Re as an interstitial, or on a site beside an interstitial Cu atom, at the interface: the host can rebuild around it into a structure that is 1.98 eV lower in r²SCAN, at the relaxations' settings. That was set aside, so its forms here are only metastable, and a route through rebuilt ones might have a lower top."]}, "run_times": ["search for forms and paths on the learned potential PET-MAD, 25 runs (107 to 148 atoms): 1 to 2,658 s each on 8 vCPUs (AMD EPYC, AMD EPYC 9755, Intel Xeon).", "search for forms and paths on the learned potential PET-MAD, 3 runs (146 to 148 atoms): 1,482 to 3,900 s each on 16 vCPUs (AMD EPYC 9755).", "force constants on the learned potential PET-MAD, from which DFT's optimiser starts, 28 runs (146 to 148 atoms): 54 to 341 s each on 8 vCPUs (AMD EPYC 9755).", "r²SCAN relaxations of forms, paths and saddles in the DFT code, 32 runs (146 to 148 atoms): 20 to 180 s each on one H100.", "r²SCAN single point, with a search for lower electronic states, in the DFT code, 15 runs (107 to 148 atoms): 33 to 47 s each on one H100.", "PBEsol stresses of the perfect crystal, for its lattice, in the DFT code (1 atoms): 4 s on 16 vCPUs (AMD EPYC).", "PBEsol single point, with a search for lower electronic states, in the DFT code, 9 runs (107 to 148 atoms): 24 to 41 s each on one H100.", "RPBE stresses of the perfect crystal, for its lattice, in the DFT code (1 atoms): 5 s on 16 vCPUs (AMD EPYC).", "RPBE single point, with a search for lower electronic states, in the DFT code, 9 runs (107 to 148 atoms): 26 to 53 s each on one H100.", "r²SCAN single point, with a search for lower electronic states, in the DFT code (147 atoms): 46 s on one H200.", "PBEsol single point, with a search for lower electronic states, in the DFT code (147 atoms): 26 s on one H200.", "RPBE single point, with a search for lower electronic states, in the DFT code (147 atoms): 28 s on one H200.", "r²SCAN relaxations of forms, paths and saddles in the DFT code, 7 runs (107 to 108 atoms): 451 to 1,151 s each on 16 vCPUs (AMD EPYC 9755, Intel Xeon 6975P-C)."]}